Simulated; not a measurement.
{"formula": "Pd8Cu2Ga", "space_group": "C2/m", "property": "orbital make-up of the electronic states", "method": {"name": "r²SCAN, with Löwdin's projections of the states", "program": "our DFT code", "known_error": "In our tests on 61 crystals, our DFT code and VASP agreed within 0.05 eV on a centre and 1 point on a share nine times in ten, but another choice of orbitals often changes a share by 10 to 60% of itself, and typically moves a centre by 0.1 eV, or by 0.3 for an early metal's d and 0.7 for a metal's p."}, "notes": ["Our DFT code projects the states on free atoms' orbitals, made orthogonal by Löwdin's method, and our own script averages over energy, so counts and shares are approximate.", "A shell's centre is the mean energy of the middle 80% of its filled states, over all its element's atoms, and its marks are the means around their 10% and 90% points. Its count includes its share of the bonds, so a formally empty shell has one too.", "Energies are from the Fermi level, and states are counted down to −12 eV, or −17 for Ga 4s and Ga 4p. A shell may have gaps between its marks, so its centre is a mean and needn't be a level. Weight in a distant band can pull a mark far out, and the centre too.", "Densities of states are of both spins, and are converged to about 5%, except beside narrow peaks and in dips. Those at the Fermi level are averaged over about 0.1 eV, so beside a steep edge they take in its tail.", "The rest of the states lies in shells that aren't named, such as most elements' outer s, or in no orbital, as between the atoms. Most metals' empty p shells aren't projected on, so their neighbours' counts and shares take in part of that weight."], "values": {"filled_shells": {"Pd 4d": {"electrons_per_atom": 9.3, "centre_eV": -2.61, "lower_mark_eV": -4.6, "upper_mark_eV": -0.6}, "Cu 3d": {"electrons_per_atom": 9.8, "centre_eV": -2.03, "lower_mark_eV": -3.7, "upper_mark_eV": -0.8}, "Ga 4s": {"electrons_per_atom": 1.2, "centre_eV": -6.98, "lower_mark_eV": -8.3, "upper_mark_eV": -1.8}, "Ga 4p": {"electrons_per_atom": 2.0, "centre_eV": -3.88, "lower_mark_eV": -5.6, "upper_mark_eV": -1.3}}, "states_at_the_fermi_level_per_eV_per_atom": 0.85, "mean_states_per_eV_per_atom_in_ranges_from_the_fermi_level": {"−1.5 to 0 eV": 1.74, "−0.3 to 0 eV": 1.19, "0 to 0.3 eV": 0.5, "0 to 1.5 eV": 0.33}, "shares_at_the_fermi_level_percent": {"Pd 4d": 84, "Cu 3d": 5, "Ga 4p": 2, "Ga 4s": 1, "the rest": 8}, "states_at_the_fermi_level_per_eV_per_atom_of_its_element": {"Pd 4d": 0.98, "Cu 3d": 0.25, "Ga 4s": 0.086, "Ga 4p": 0.17}}, "structure": {"cell": {"a": 13.682, "b": 3.916, "c": 6.098, "beta": 106.48}, "sites": [["Pd", "4i", 0.0956, 0, 0.4543], ["Pd", "4i", 0.18, 0, 0.9155], ["Pd", "4i", 0.3586, 0, 0.8066], ["Pd", "4i", 0.4543, 0, 0.2679], ["Cu", "4i", 0.274, 0, 0.363], ["Ga", "2a", 0, 0, 0]], "relaxed_in": "r²SCAN", "starting_structure": "a calculated one from the Alexandria database"}, "ground_state": {"method": "r²SCAN", "program": "our DFT code", "energy_above_hull_meV_per_atom": 25, "magnetic_order": "none"}, "notes_on_the_results": {"notes": ["Within 1.5 eV of the Fermi level the density of states, per eV and atom and averaged over about 0.1 eV, is highest (2.19) at the lower end of that range. Within 1.5 eV of the Fermi level it is lowest (0.26) at +0.90 eV."]}, "run_times": {"this_property": ["Our DFT code, r²SCAN single point with density of states (11 atoms, 600 k-points, 3,564-point k-mesh for the density of states): 87 s on 16 vCPUs (AMD EPYC)."]}}